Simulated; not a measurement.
{"formula": "CsGdS2", "space_group": "R-3m", "property": "Mössbauer parameters", "of": {"nucleus": "155Gd"}, "method": {"name": "r²SCAN+rVV10", "program": "dft", "known_error": "In our tests its isomer shifts missed 17 measured ones by 0.02 mm/s on average, of a range of 0.7."}, "notes": ["The parameters are for atoms at rest. Velocities are for the γ ray of 86.5 keV. The coupling is eQVzz, for the ground level's tabulated quadrupole moment Q of +1270 mb (Stone, IAEA, INDC(NDS)-0833, 2021).", "The isomer shift is against a source in SmPd₃, from the density at the nucleus by a straight line that is fitted to the measured shifts of 17 sites. Thirteen of those sites are in closely related silicides, and none is in an oxide. In our tests on three metals, Vzz was 0.4 to 1.6 times the measured one.", "Spin–orbit coupling is left out, which can move the gradients at and beside Gd. In our tests it moved some heavy elements' by next to nothing, and Bi's in Bi₂Se₃ by over half.", "The gradients are those of the magnetic state, whose order, uneven filling of the orbitals or slight distortion can give a site a gradient or an asymmetry that the structure's symmetry forbids.", "The remaining notes are on the crystal's structure and ground state.", "The gap in r²SCAN+rVV10 is typically 20 to 30% too narrow, by our tests.", "r²SCAN+rVV10 can choose the wrong magnetic order, or give one to a crystal that really has none."], "structure": {"cell": {"a": 4.106, "c": 24.085}, "sites": [["Cs", "3a", 0, 0, 0], ["Gd", "3b", 0, 0, 0.5], ["S", "6c", 0, 0, 0.2281]], "relaxed_in": "r²SCAN+rVV10", "starting_structure": "a measured one from the Crystallography Open Database"}, "values": {"sites": {"Gd": {"isomer_shift_mm_per_s": 0.51, "quadrupole_coupling_mm_per_s": 2.42, "Vzz_1e21_V_per_m2": 5.5, "asymmetry": 0.01, "Vzz_axis": "along c"}}}, "ground_state": {"method": "r²SCAN+rVV10", "program": "dft", "energy_above_hull_meV_per_atom": 0, "magnetic_order": "antiferromagnetic"}, "notes_on_the_results": {"notes": ["No hyperfine field is given, since in our tests at Eu and Gd its contact part was 3 to 8 times the whole measured field."]}, "run_times": {"this_property": ["r²SCAN+rVV10 single point with electric field gradients (8 atoms, 196 k-points, spin-polarised): 30 s on 16 vCPUs (AMD EPYC)."]}}